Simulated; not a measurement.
{"formula": "TlNpWO6", "space_group": "C2/m", "property": "band gap", "method": {"name": "HSE06, without phonons or spin–orbit coupling", "program": "dft", "known_error": "We have no test on such magnets, and in our tests on four magnetic dioxides of actinides HSE06 missed the measured gap by 0.3 eV on average."}, "notes": ["The least direct gap is taken within one spin.", "Spin–orbit coupling, which is left out, may narrow this gap.", "In our tests on 202 insulators with thallium, it took 0.15 eV off the gap in the median, and up to 1.0.", "HSE06 with spin–orbit coupling isn't set up here for magnets.", "Coordinates of k are in the reciprocal axes of the conventional cell.", "The remaining notes are on the crystal's structure and ground state.", "A partly filled 5f shell has several states in r²SCAN, and a calculation can end in one that is up to 0.1 eV per atom above the lowest, with another gap and another ranking of the magnetic orders. An order of the 5f electrons can distort a crystal far more here than it really does: in our tests it strained a cubic one by 3.5%.", "The ground state's moments on neptunium are the spins alone, without the orbital moments that spin–orbit coupling brings. The real moments on neptunium, and their order, may be quite different, or they may vanish.", "r²SCAN puts the filled 5f levels of neptunium too high and the empty ones too low, so the real gap may be much wider than r²SCAN's, as it was by 1.5 to 2 eV in our tests of three dioxides.", "The ground state's two gaps alone don't show whether spin–orbit coupling has inverted the bands.", "r²SCAN can choose the wrong magnetic order, or give one to a crystal that really has none."], "caution": "The crystal's structure or ground state is in some doubt; see the notes after the results.", "structure": {"cell": {"a": 13.286, "b": 7.405, "c": 7.831, "beta": 125.18}, "sites": [["Tl", "4i", 0.3446, 0, 0.4861], ["Np", "2a", 0, 0, 0], ["Np", "2c", 0, 0, 0.5], ["W", "4e", 0.25, 0.25, 0], ["O", "4i", 0.0732, 0, 0.3422], ["O", "4i", 0.2922, 0, 0.0246], ["O", "8j", 0.1271, 0.2207, 0.7116], ["O", "8j", 0.1346, 0.1871, 0.0658]], "relaxed_in": "r²SCAN", "starting_structure": "a calculated one from the Alexandria database"}, "values": {"band_gap_eV": 1.99, "gap_type": "indirect, but nearly direct", "valence_top_at": "Γ", "conduction_bottom_at": "zone-boundary point k = (1, 0, −0.5)", "least_direct_gap_eV": 2.01, "least_direct_gap_at": "zone-boundary point k = (1, 0, −0.5)", "band_gap_with_spin_orbit_eV": null}, "ground_state": {"method": "r²SCAN", "program": "dft", "energy_above_hull_meV_per_atom": 73, "band_gap_eV": 0.26, "band_gap_with_spin_orbit_eV": 0.14, "magnetic_order": "ferromagnetic"}, "notes_on_the_results": {"notes": ["Both edges belong to the majority spin.", "The remaining notes are on the crystal's structure and ground state.", "The crystal's relaxation moved far from the starting structure.", "The crystal's relaxation began in space group Imma with 18 atoms in the primitive cell, and didn't keep that symmetry."]}, "run_times": {"this_property": ["HSE06 single point with band energies, 2 runs (18 atoms, 3×3×3 k-mesh, bands at 6 k-points, spin-polarised): 4.0 to 6.7 min each on 16 vCPUs (Intel Xeon).", "PBEsol+U single point, 2 runs (18 atoms, 2×2×2 k-mesh, spin-polarised): 23 s to 3.2 min each on 4 vCPUs (Intel Xeon).", "PBEsol+U search for the lowest filling of the orbitals (18 atoms, 2×2×2 k-mesh, spin-polarised, light settings): 4.2 min on 4 vCPUs (Intel Xeon).", "Together these used 3.4 vCPU-hours."]}}